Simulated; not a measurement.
{"material": "amorphous Si₂N₂O", "defect": "As in place of O", "method": "These results are calculated by density functional theory, in the hybrid HSE06 unless a key names another functional. The film is modelled by 6 periodic cells, with no surface, which were chosen from 32 for a low energy, a wide gap and few dangling bonds. First the learned potential PET-MAD-S 1.6 quenched 1 from the melt at about 60 K/ps, with springs to keep hot anions from pairing; learned NEP potentials quenched 5 from the melt at about 4 K/ps and a chosen density, with springs against gas molecules, and the learned PET-MAD-S 1.6 annealed those. r²SCAN then aged each by keeping whichever of over 100 local disturbances lowered it, and r²SCAN+rVV10 relaxed it to zero stress. Plain r²SCAN then relaxed its atoms once more. Each site is a random O atom of a cell. The film only relaxes about the defect, and isn't melted or annealed with it, so an impurity that was there during growth may be bonded otherwise. Our plane-wave PAW DFT code relaxed each charge at fixed volume and spin, first in r²SCAN (500 eV) from distorted starts and from the neighbouring charges' structures, and then in HSE06 (450 eV) from the best of those, at the k-point (¼, ¼, ¼), with Γ too for the band edges. Spin–orbit coupling and zero-point motion are left out. Charged cells have Kumagai and Oba's correction, and vertical levels that of Gake et al., both in our own code, with the film's dielectric constants from perturbation theory in r²SCAN, at Γ in one to three of its cells.", "known_error": "In our tests, mostly on vacancies, H and main-group guests in oxides and nitrides, a site's thermodynamic level in HSE06 moved by 0.05 eV in VASP at the same structures (root mean square), by 0.2 in a cell four times as large, and by 0.2 with 60% more starts, which moved a mean of six sites by 0.1. Most hardly moved, and a few by 1 eV or more. Those starts moved HSE06's vertical levels by 0.4 eV, and formation energies in both HSE06 and r²SCAN by 0.2, apart from two sites in Si₃N₄. Where we compared them, HSE06's gaps of such cells lay from about 1.5 eV under measured ones (SiO₂ and AlN) to about 1 over (Nb₂O₅), so whether a level near an edge is in a real film's gap isn't settled.", "check_against_measurements": "We found no measured level of an identified defect in an amorphous nitride. In HSE06, eleven vertical levels in amorphous oxides were 0.9 eV from measured absorption, photoemission and detrapping energies (root mean square), which misses our bar of 0.6, though an absorption also has the attraction that these leave out. The error in a change was 1.2 eV, against 2.1 for predicting none. HSE06's thermodynamic levels in two silicate glasses failed against redox potentials in melts: under 80% of pairs were in order, and changes were worse than predicting none. A melt compensates each charge and these cells don't, and the errors follow the defect's charge, by about 1 eV for each unit.", "definitions": "A level is the Fermi level at which two relaxed charges are equal in energy, whatever barrier lies between them. A vertical level keeps the atoms of its first charge, and has no attraction between electron and hole. Each method's edges are its own highest filled and lowest empty levels of the same cell with nothing added. They can be tail states, and they and the film's own traps can lie on the miscoordinated atoms that a fast quench leaves. U is the level at which a charge gains an electron less that at which it loses one. It is given only at sites where every carrier is on or beside the defect, so its mean needn't be the difference of the mean levels. A carrier counts as spread if under about half of it lies in a sphere of 15 atoms' volume. So small a cell can't hold a shallow, hydrogen-like state. A state with no unpaired electron is spin-restricted. Each method has its own state of each charge, which is the lowest that it found, except that one with a spread carrier has to be 0.7 eV lower to count, and one with a carrier trapped elsewhere 0.5 eV. Charges that weren't tried can be lower, as the film itself can trap further carriers. A bond is any contact within 0.45 Å of the covalent radii's sum that no third atom bridges at over 80°. Formation energies have the Fermi level at the method's own valence edge, and exchange atoms with black As and O₂ molecules. They leave out what the glass itself gained, where undoing the defect shows a gain. An atom's spin or share is that in its Voronoi cell.", "charges_tried": ["+1", "0", "−1"], "site": "6 of 6", "place_angstrom": [9.3, 6.73, 10.06], "bonds_of_the_O_that_was_there_in_r2scan": "Si at 1.65, Si at 1.66 Å", "the_host_cells_atoms_by_number_of_bonds_in_r2scan": {"N": {"3": 44}, "O": {"2": 20, "3": 2}, "Si": {"4": 42, "5": 2}}, "structure_before_relaxing_made_from_the_r2scan_host": {"lattice_angstrom": [[10.602, 0.083, -0.054], [0.084, 11.062, -0.032], [-0.054, -0.032, 10.816]], "positions_angstrom": {"N1": [1.18, 4.73, 6.43], "N2": [1.58, 5.72, 3.87], "N3": [7.95, 3.45, 2.6], "N4": [6.39, 2.63, 0.89], "N5": [0.71, 10.54, 4.69], "N6": [7.68, 6.04, 6.36], "N7": [5.09, 1.87, 3.32], "N8": [0.5, 0.35, 10.41], "N9": [1.75, 10.67, 7.6], "N10": [3.73, 3.99, 5.15], "N11": [10.57, 3.55, 3.62], "N12": [10.17, 7.51, 6.52], "N13": [0.47, 1.92, 6.33], "N14": [1.13, 6.64, 10.46], "N15": [5.77, 1.3, 9.47], "N16": [9.42, 2.08, 1.14], "N17": [5.32, 9.5, 9.59], "N18": [10.58, 5.58, 1.64], "N19": [3.13, 9.51, 5.32], "N20": [6.38, 7.42, 2.72], "N21": [7.07, 0.59, 7.64], "N22": [2.62, 10.17, 10.61], "N23": [6.09, 7.38, 8.45], "N24": [8.04, 8.15, 4.47], "N25": [5.72, 9.97, 3.44], "N26": [0.22, 8.9, 9.09], "N27": [7.38, 8.5, 0.16], "N28": [8.34, 10.9, 10.56], "N29": [8.08, 9.09, 7.98], "N30": [3.73, 8.57, 7.42], "N31": [8.54, 4.3, 10.58], "N32": [3.04, 10.73, 2.77], "N33": [9.77, 10.49, 6.89], "N34": [2.86, 6.34, 1.61], "N35": [1.71, 4.02, 0.22], "N36": [4.87, 0.29, 1.04], "N37": [4.46, 8.61, 1.33], "N38": [9.27, 6.07, 4.09], "N39": [8.59, 10.11, 2.65], "N40": [3.58, 7.42, 9.87], "N41": [3.68, 2.65, 10.72], "N42": [8.71, 1.93, 9.42], "N43": [9.44, 1.37, 3.97], "N44": [8.12, 6.32, 1.61], "O45": [0.46, 10.69, 2.09], "O46": [4.87, 2.58, 7.28], "O47": [5.35, 7.4, 5.78], "O48": [2.03, 2.79, 8.4], "O49": [5.41, 4.29, 3.02], "O50": [7.57, 10.56, 5.29], "O51": [3.0, 5.02, 9.05], "O52": [4.33, 0.14, 7.2], "O53": [5.16, 5.25, 7.16], "O54": [7.67, 3.92, 7.96], "O55": [6.46, 3.69, 5.6], "O56": [5.51, 6.3, 0.45], "O57": [1.63, 7.01, 8.02], "O58": [2.65, 6.65, 5.86], "O59": [9.03, 3.58, 5.77], "O60": [1.61, 8.43, 3.27], "O61": [1.81, 1.58, 1.53], "O62": [2.93, 3.52, 2.62], "O63": [3.9, 7.56, 3.81], "O64": [10.26, 3.92, 8.35], "O65": [10.0, 8.79, 0.72], "Si66": [0.99, 6.46, 6.71], "Si67": [0.83, 3.27, 7.41], "Si68": [1.46, 5.56, 0.87], "Si69": [4.6, 0.22, 2.77], "Si70": [0.49, 0.11, 6.39], "Si71": [4.19, 3.35, 3.59], "Si72": [10.58, 5.25, 3.33], "Si73": [7.97, 6.9, 3.22], "Si74": [5.02, 3.87, 6.34], "Si75": [5.09, 8.48, 2.91], "Si76": [1.33, 10.3, 9.33], "Si77": [4.08, 7.1, 0.64], "Si78": [2.56, 2.9, 1.18], "Si79": [10.09, 2.6, 5.0], "Si80": [8.82, 3.58, 9.04], "Si81": [7.42, 0.81, 9.34], "Si82": [8.55, 9.61, 0.88], "Si83": [2.66, 3.58, 9.68], "Si84": [7.76, 4.31, 6.38], "Si85": [2.15, 9.88, 3.95], "Si86": [10.47, 7.86, 10.28], "Si87": [4.6, 8.18, 8.77], "Si88": [8.03, 3.11, 0.84], "Si89": [3.24, 10.12, 6.94], "Si90": [9.8, 8.94, 7.67], "Si91": [5.43, 1.14, 7.81], "Si92": [4.38, 9.95, 0.17], "Si93": [2.38, 5.04, 5.22], "Si94": [8.05, 10.49, 6.83], "Si95": [1.72, 11.09, 1.07], "Si96": [9.41, 2.57, 2.75], "Si97": [3.81, 7.97, 5.78], "Si98": [6.9, 8.67, 9.28], "Si99": [6.31, 2.99, 2.57], "Si100": [2.34, 6.48, 9.31], "Si101": [8.84, 7.02, 5.48], "Si102": [10.1, 10.91, 3.35], "Si103": [6.14, 6.57, 6.96], "Si104": [2.43, 7.05, 3.11], "Si105": [5.16, 1.74, 0.12], "Si106": [7.42, 9.69, 3.92], "Si107": [9.22, 5.72, 0.52], "Si108": [6.75, 7.16, 1.07], "Si109": [9.57, 1.02, 10.62], "As110": [9.3, 6.73, 10.06]}}, "gap_in_hse06_ev": 4.62, "gap_in_r2scan_ev": 3.67, "levels": [{"charges": "+1/0", "above_valence_edge_in_hse06_ev": 1.46, "below_conduction_edge_in_hse06_ev": 3.16, "above_valence_edge_in_r2scan_ev": 0.72}, {"charges": "0/−1", "above_valence_edge_in_hse06_ev": 1.46, "below_conduction_edge_in_hse06_ev": 3.16, "above_valence_edge_in_r2scan_ev": 0.91}, {"charges": "+1/−1", "above_valence_edge_in_hse06_ev": 1.46, "below_conduction_edge_in_hse06_ev": 3.16, "above_valence_edge_in_r2scan_ev": 0.82}], "vertical_levels": [{"from_charge": "+1", "to_charge": "0", "above_valence_edge_in_hse06_ev": 3.75, "below_conduction_edge_in_hse06_ev": 0.87}, {"from_charge": "0", "to_charge": "+1", "above_valence_edge_in_hse06_ev": -0.14, "below_conduction_edge_in_hse06_ev": 4.76, "notes_on_hse06": ["Here it lies within the valence band."]}, {"from_charge": "0", "to_charge": "−1", "above_valence_edge_in_hse06_ev": 2.51, "below_conduction_edge_in_hse06_ev": 2.11}, {"from_charge": "−1", "to_charge": "0", "above_valence_edge_in_hse06_ev": 0.63, "below_conduction_edge_in_hse06_ev": 3.99}], "u_by_charge_in_hse06_ev": {"0": 0.0}, "states_in_hse06": [{"charge": "+1", "unpaired_electrons": 0, "carriers": "on or beside the defect", "lowest_of_the_charges_tried_at_fermi_levels": "below 1.46 eV", "formation_energy_in_r2scan_ev": 5.31, "correction_included_in_hse06_ev": 0.45, "bonds_of_the_added_As": "N at 2.07, Si at 2.25, Si at 2.31 Å", "new_bonds_between_anions": ["N27–As110 at 2.07 Å"], "other_minima": [{"uncorrected_energy_over_this_in_hse06_ev": 0.65, "unpaired_electrons": 2, "carriers": "some trapped elsewhere in the film"}], "unpaired_electrons_tried_in_either_method": [0, 2], "starts": {"HSE06": 3, "r²SCAN": 22}, "largest_force_ev_per_angstrom": 0.023, "relaxed_positions_of_atoms_that_moved_over_0.15_angstrom": {"N14": [1.01, 6.56, 10.38], "N16": [9.39, 1.94, 1.2], "N26": [0.33, 9.03, 9.04], "N27": [7.6, 8.2, -0.06], "N31": [8.6, 4.15, 10.65], "N44": [8.04, 6.18, 1.7], "Si86": [10.57, 8.0, 10.21], "Si98": [6.87, 8.69, 9.13], "Si107": [9.2, 5.56, 0.69], "As110": [8.7, 6.86, 9.67]}}, {"charge": "0", "unpaired_electrons": 1, "carriers": "on or beside the defect", "formation_energy_in_r2scan_ev": 6.03, "bonds_of_the_added_As": "Si at 2.27, Si at 2.43, Si at 2.47 Å", "atoms_with_most_spin": [{"atom": "As110", "spin": 0.49}, {"atom": "N14", "spin": 0.21, "from_the_added_atom_angstrom": 2.6, "bonds": "Si at 1.72, Si at 1.73, Si at 1.74 Å"}], "other_minima": [{"uncorrected_energy_over_this_in_hse06_ev": 0.34, "unpaired_electrons": 1}], "unpaired_electrons_tried_in_either_method": [1], "starts": {"HSE06": 2, "r²SCAN": 20}, "largest_force_ev_per_angstrom": 0.022, "relaxed_positions_of_atoms_that_moved_over_0.15_angstrom": {"N1": [1.01, 4.74, 6.59], "N8": [0.33, 0.72, 9.86], "N12": [10.05, 7.59, 6.57], "N15": [5.62, 1.17, 9.49], "N22": [2.53, 10.28, 10.68], "N26": [0.36, 9.09, 9.02], "N42": [8.32, 2.03, 9.74], "O47": [5.48, 7.52, 5.8], "O58": [3.06, 6.52, 5.88], "O64": [10.16, 3.57, 8.42], "Si66": [0.35, 6.22, 7.33], "Si76": [1.33, 10.56, 9.27], "Si81": [7.28, 0.73, 9.41], "Si86": [10.61, 8.08, 10.18], "Si88": [7.97, 2.88, 0.76], "Si93": [2.33, 5.16, 5.43], "Si95": [2.0, 11.01, 1.42], "Si107": [9.28, 5.55, 0.63], "As110": [9.4, 6.42, 9.2]}}, {"charge": "−1", "unpaired_electrons": 0, "lowest_of_the_charges_tried_at_fermi_levels": "above 1.46 eV", "formation_energy_in_r2scan_ev": 6.94, "correction_included_in_hse06_ev": 0.05, "bonds_of_the_added_As": "Si at 2.29, Si at 2.42, Si at 2.47 Å", "unpaired_electrons_tried_in_either_method": [0], "starts": {"HSE06": 1, "r²SCAN": 12}, "largest_force_ev_per_angstrom": 0.012, "relaxed_positions_of_atoms_that_moved_over_0.15_angstrom": {"N1": [0.99, 4.75, 6.61], "N8": [0.33, 0.7, 9.87], "N10": [3.6, 3.95, 5.24], "N12": [10.03, 7.59, 6.58], "N15": [5.63, 1.18, 9.49], "N26": [0.33, 9.06, 9.03], "N29": [8.04, 9.24, 8.0], "N42": [8.32, 2.04, 9.74], "O47": [5.48, 7.53, 5.8], "O58": [3.05, 6.54, 5.88], "O64": [10.16, 3.55, 8.42], "Si66": [0.27, 6.2, 7.44], "Si76": [1.31, 10.52, 9.28], "Si81": [7.29, 0.74, 9.4], "Si86": [10.57, 7.98, 10.15], "Si88": [7.98, 2.9, 0.76], "Si93": [2.3, 5.17, 5.46], "Si95": [2.0, 11.01, 1.41], "As110": [9.15, 6.5, 9.14]}}]}